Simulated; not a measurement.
{"formula": "La3Fe2Al3", "space_group": "C2/m", "property": "magnetic ground state among collinear orders", "method": {"name": "r²SCAN", "program": "dft", "known_error": "On metals of V to Ni other than oxides and halides in our tests, it told rightly whether a magnet has a net moment or is an antiferromagnet in 82 of 96, made strong magnets' net moments 14% too large on average, and gave moments to 13 of 22 that have no magnetic order. Its competing phases and elements may have used any of our builds. Put on one zero, their energies agreed within 0.13 meV per atom in nine of ten, but about one magnetic run in fifty ended in another state."}, "notes": ["The moments are spins alone, and a site's is that within a sphere whose radius is about 0.4 of its atom's shortest bond.", "A label such as La1 counts that element's sites, in the structure's order.", "Moments that are too large can reverse the polarisation's sign, as they do in iron.", "r²SCAN puts the magnetic metals Cr, Fe and Co too low in energy beside many of their compounds, so one that has been made can seem unstable, most of all where that element is among its competing phases.", "In our tests r²SCAN made most magnetic metals' net moments too large, a few by over half. A weak moment can be several times too large, and even a large one may not be real."], "caution": "Some of these results are doubtful; see the notes after them.", "structure": {"cell": {"a": 17.03, "b": 4.291, "c": 5.171, "beta": 95.78}, "sites": [["La", "2a", 0, 0, 0], ["La", "4i", 0.1568, 0, 0.5553], ["Fe", "4i", 0.2205, 0, 0.0646], ["Al", "2d", 0, 0.5, 0.5], ["Al", "4i", 0.3594, 0, 0.9539]], "relaxed_in": "r²SCAN", "starting_structure": "a guess, made by putting other elements into a known structure and scaling its cell"}, "values": {"magnetic_order": "ferromagnetic", "kind_of_order_is_decided_in_this_method": true, "net_moment_μB_per_formula_unit": 3.65, "magnetisation_T": 0.23, "site_moments_μB": {"La1": -0.07, "La2": -0.09, "Fe": 2.3, "Al2": -0.03}, "spin_polarisation_at_fermi_level_percent": -22, "list_of_orders": [{"order": "parallel spins", "energy_meV_per_magnetic_atom": 0}, {"order": "spins opposed in none of the Fe–Fe pairs at 2.49 Å, none at 5.00 Å and all at 7.47 Å", "energy_meV_per_magnetic_atom": 7.5}, {"order": "spins opposed in none of the Fe–Fe pairs at 2.49 Å, half at 5.00 Å and none at 7.47 Å", "energy_meV_per_magnetic_atom": 9.8}, {"order": "spins opposed in none of the Fe–Fe pairs at 2.49 Å, all at 5.00 Å and none at 7.47 Å", "energy_meV_per_magnetic_atom": 15.5}, {"order": "spins opposed in all of the Fe–Fe pairs at 2.49 Å, all at 5.00 Å and all at 7.47 Å", "energy_meV_per_magnetic_atom": 232}]}, "ground_state": {"method": "r²SCAN", "program": "dft", "energy_above_hull_meV_per_atom": 142}, "notes_on_the_results": {"notes": ["By their coarse meshes of k-points, the list's energies can be several meV off.", "The polarisation is averaged over about 0.1 eV, and is negative since it favours the minority spin.", "This is the lowest state found from 19 collinear starts. The list's distances and energies, per Fe, are from rougher runs with fewer k-points, on the structure relaxed from parallel spins. With the two compared states relaxed and with the full k-points, the best other state lies 4.2 meV per Fe higher. The list leaves out further states, from +18.3 up."]}}